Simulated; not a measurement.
{"material": "amorphous In₃₈Al₂₃Si₂₀Sn₁₉ oxide", "family": "amorphous oxide semiconductors", "design": {"base": "In", "second": "Sn", "second_percent": 19, "third": "Al", "third_percent": 23, "fourth": "Si", "fourth_percent": 20}, "nominal_atomic_percent": {"Al": 8.53, "In": 14.1, "O": 62.89, "Si": 7.42, "Sn": 7.05}, "method": "One cell of this glass, which learned potentials quenched from the melt and DFT then relaxed. One cell's values scatter about the glass's. Springs kept the hot anions from pairing. So fast a quench leaves more disorder than a real glass has, and the composition may really crystallise or unmix. VASP then calculated the cells in r²SCAN+rVV10 at one k-point, without spin. A cell counts as relaxed if no force is over 0.15 eV/Å. A learned potential proposes how the ions follow a strain or a field, and directions in which it slides are pinned. That can leave one cell's modulus a fifth too high. The moduli are Voigt's averages, an upper bound. Neighbours are counted within 1.32 times the cation's usual distance to its three nearest anions, and their means are over the cations. The mean bond length averages each kind of bond's median. The formation energy is from the elements' crystals and molecules, whose runs had their own cutoff and k-meshes, with no correction. The electrons' responses are plain r²SCAN's. The spectrum is of independent electrons on a finer mesh, with the empty bands raised by HSE06's shift. Tauc's line is fitted where α is 30,000 to 200,000 per cm, and no gap is given where it ends well below the cells' lowest transitions. The index is at 633 nm, from ε∞ in a finite field, with that spectrum's dispersion.", "check_against_measurements": {"summary": "Against measurements on dense films and bulk glasses of oxides and oxynitrides, this method's mean error, and its root-mean-square error in a change, were: density 1% low and 5% (45 cases); Young's modulus 18% low and 21% (29 cases); index 1% high and 3% (34 cases); dielectric constant κ 3% low and 37% (76 cases); Tauc gap 13% low and 23% (31 cases, and 1 with no value). Over amorphous materials of all sorts, they were 1% high and 2% for 50 bond lengths, and 1% high and 13% for 53 coordination numbers. No formation energy or thermal conductivity was compared.", "properties": {"density": {"bar": "met", "least_change_taken_as_resolved": "12%"}, "Young's modulus": {"bar": "missed, with an error in a change of 21% (23% among films), against a bar of 11% and 64% for predicting no change", "least_change_taken_as_resolved": "26%"}, "refractive index": {"bar": "missed, with an error in a change of 4.1% among films, against a bar of 3.5% and 19% for predicting no change", "least_change_taken_as_resolved": "7%"}, "dielectric constant κ": {"bar": "missed, with an error in a change of 37% (45% among films), against a bar of 15% and 90% for predicting no change", "least_change_taken_as_resolved": "57%"}, "mean bond length": {"bar": "missed, with an error in a change of 2.7% among films, against a bar of 2% and 22% for predicting no change", "least_change_taken_as_resolved": "4%"}, "mean coordination number": {"bar": "missed, with an error in a change of 13% (15% among films), against a bar of 10% and 69% for predicting no change", "least_change_taken_as_resolved": "17%"}}}, "atoms_in_the_cell": {"Al": 9, "In": 13, "O": 61, "Si": 7, "Sn": 7}, "density_g_per_cm3": 5.192, "youngs_modulus_gpa": 111.264, "mean_coordination": 5.111, "mean_bond_length_angstrom": 1.978, "formation_energy_ev_per_atom": -2.367, "static_dielectric_constant": 11.464, "refractive_index": 1.868, "tauc_gap_ev": 3.387, "bulk_modulus_gpa": 98.22, "shear_modulus_gpa": 42.428, "electronic_dielectric_constant": 3.385, "hse06_gap_between_levels_at_gamma_ev": 3.186, "failures": [], "structure_from_the_learned_potential": {"cubic_cell_side_angstrom": 10.633, "positions_angstrom": {"Al": [[3.407, 3.214, 0.934], [9.49, 7.548, 9.979], [4.371, 8.478, 6.759], [9.345, 10.156, 8.791], [1.524, 3.421, 3.313], [4.622, 3.281, 6.649], [9.044, 10.522, 6.076], [8.016, 3.748, 2.251], [0.216, 1.1, 3.636]], "In": [[6.703, 8.49, 1.27], [1.115, 8.269, 7.619], [0.57, 6.012, 4.758], [2.568, 0.338, 5.645], [7.618, 3.118, 5.667], [10.006, 9.065, 3.328], [4.563, 2.046, 3.833], [7.496, 0.741, 3.071], [9.294, 5.006, 8.038], [0.027, 2.463, 0.263], [5.299, 5.766, 4.739], [5.176, 0.404, 0.385], [3.978, 7.829, 10.166]], "O": [[8.323, 2.564, 0.94], [6.759, 9.272, 3.133], [3.58, 1.677, 0.167], [5.661, 9.713, 6.697], [1.639, 1.986, 4.535], [1.374, 9.656, 1.359], [1.854, 6.644, 6.292], [3.179, 3.084, 2.673], [0.483, 2.338, 2.312], [2.291, 8.915, 9.491], [10.018, 1.162, 5.288], [8.05, 2.764, 3.689], [5.655, 6.738, 0.598], [4.365, 5.879, 2.712], [1.861, 3.729, 0.249], [1.27, 4.286, 7.216], [1.593, 1.369, 7.268], [8.118, 0.225, 7.607], [0.01, 6.595, 0.559], [2.686, 6.518, 0.749], [8.34, 8.766, 9.264], [7.445, 10.619, 0.954], [8.9, 9.014, 5.085], [3.835, 4.958, 6.323], [10.312, 4.163, 9.669], [1.316, 0.775, 9.945], [7.39, 5.106, 6.559], [2.5, 7.657, 3.244], [8.116, 6.279, 9.303], [6.633, 4.785, 2.22], [7.301, 6.701, 4.446], [9.527, 0.276, 2.72], [4.832, 7.45, 8.158], [3.739, 3.232, 8.204], [8.6, 7.56, 1.193], [5.711, 1.502, 2.232], [4.227, 9.3, 1.268], [0.043, 6.78, 8.726], [5.866, 8.966, 10.003], [4.636, 4.329, 0.513], [10.312, 9.77, 7.322], [9.302, 1.006, 9.877], [6.253, 2.594, 7.163], [0.324, 4.008, 4.594], [10.46, 9.216, 9.991], [9.603, 6.293, 6.089], [7.355, 0.394, 5.167], [10.231, 7.064, 3.192], [9.307, 4.894, 2.076], [1.159, 10.113, 3.939], [7.415, 7.713, 6.763], [2.663, 5.954, 8.702], [9.314, 3.211, 6.956], [4.971, 7.759, 5.243], [4.085, 1.787, 5.845], [5.544, 3.726, 4.926], [6.615, 1.433, 9.716], [1.758, 5.246, 2.974], [3.859, 10.589, 3.974], [2.776, 9.176, 6.683], [4.411, 0.299, 8.692]], "Si": [[8.011, 6.44, 5.88], [7.914, 1.265, 0.047], [2.488, 5.354, 7.177], [9.614, 6.41, 1.816], [1.27, 9.82, 10.401], [5.395, 5.36, 1.429], [2.786, 6.339, 2.371]], "Sn": [[0.471, 2.712, 6.192], [2.9, 1.607, 8.844], [1.242, 5.445, 10.029], [6.786, 7.672, 8.682], [6.765, 8.941, 5.078], [6.168, 0.732, 7.779], [2.819, 9.538, 2.715]]}}, "structure_relaxed_by_dft": {"cubic_cell_side_angstrom": 10.614, "positions_angstrom": {"Al": [[3.407, 3.204, 0.942], [9.468, 7.53, 9.968], [4.351, 8.444, 6.736], [9.311, 10.129, 8.771], [1.528, 3.415, 3.309], [4.625, 3.284, 6.644], [9.022, 10.512, 6.067], [8.015, 3.745, 2.237], [0.216, 1.097, 3.635]], "In": [[6.693, 8.49, 1.254], [1.105, 8.255, 7.608], [0.593, 6.009, 4.755], [2.565, 0.34, 5.647], [7.608, 3.085, 5.653], [9.982, 9.048, 3.307], [4.566, 2.028, 3.834], [7.482, 0.748, 3.058], [9.283, 5.004, 8.022], [0.023, 2.457, 0.271], [5.321, 5.744, 4.706], [5.16, 0.393, 0.371], [3.959, 7.815, 10.14]], "O": [[8.313, 2.563, 0.929], [6.732, 9.266, 3.125], [3.566, 1.665, 0.179], [5.635, 9.684, 6.685], [1.645, 1.982, 4.536], [1.353, 9.628, 1.37], [1.867, 6.638, 6.294], [3.186, 3.083, 2.679], [0.491, 2.329, 2.311], [2.275, 8.905, 9.474], [9.992, 1.171, 5.278], [8.047, 2.764, 3.673], [5.656, 6.732, 0.57], [4.37, 5.875, 2.69], [1.866, 3.719, 0.25], [1.271, 4.285, 7.212], [1.58, 1.377, 7.272], [8.083, 0.206, 7.592], [0.014, 6.581, 0.56], [2.681, 6.51, 0.746], [8.31, 8.738, 9.248], [7.442, 10.596, 0.942], [8.862, 9.018, 5.063], [3.844, 4.952, 6.31], [10.293, 4.149, 9.656], [1.297, 0.782, 9.946], [7.383, 5.088, 6.54], [2.496, 7.638, 3.256], [8.102, 6.254, 9.3], [6.64, 4.794, 2.208], [7.306, 6.682, 4.418], [9.509, 0.281, 2.711], [4.81, 7.421, 8.137], [3.716, 3.248, 8.192], [8.591, 7.553, 1.204], [5.7, 1.503, 2.211], [4.202, 9.273, 1.264], [0.038, 6.769, 8.714], [5.841, 8.969, 9.968], [4.639, 4.31, 0.507], [10.285, 9.756, 7.302], [9.283, 1.005, 9.836], [6.251, 2.609, 7.17], [0.335, 4.004, 4.597], [10.426, 9.196, 9.975], [9.602, 6.288, 6.083], [7.319, 0.431, 5.164], [10.229, 7.052, 3.196], [9.318, 4.875, 2.077], [1.152, 10.09, 3.947], [7.399, 7.691, 6.747], [2.666, 5.951, 8.7], [9.295, 3.202, 6.957], [4.969, 7.731, 5.224], [4.101, 1.768, 5.864], [5.538, 3.706, 4.912], [6.594, 1.431, 9.686], [1.761, 5.229, 2.967], [3.861, 10.56, 3.974], [2.762, 9.156, 6.671], [4.38, 0.304, 8.667]], "Si": [[8.006, 6.426, 5.86], [7.897, 1.265, 0.03], [2.503, 5.345, 7.175], [9.606, 6.398, 1.823], [1.253, 9.806, 10.389], [5.398, 5.356, 1.408], [2.786, 6.328, 2.368]], "Sn": [[0.468, 2.714, 6.19], [2.883, 1.621, 8.842], [1.241, 5.433, 10.016], [6.764, 7.638, 8.667], [6.74, 8.934, 5.068], [6.135, 0.736, 7.745], [2.809, 9.516, 2.718]]}}, "run_times": ["melt and quench on the learned potential PET-MAD-S 1.6 (with VASP's single points, to correct its pressure), 6 runs (97 to 102 atoms): 1,844 to 6,821 s each on 16 vCPUs (AMD EPYC, Intel Xeon).", "r²SCAN+rVV10 relaxation in VASP, 6 runs (97 to 102 atoms): 367 to 1,748 s each on 16 vCPUs (AMD EPYC, Intel Xeon).", "r²SCAN response to a field in VASP, 4 runs (97 to 102 atoms): 1,276 to 4,311 s each on 16 vCPUs (AMD EPYC).", "r²SCAN+rVV10 force constants in VASP, 4 runs (97 to 102 atoms): 912 to 1,647 s each on 16 vCPUs (AMD EPYC).", "r²SCAN+rVV10 elastic constants in VASP, 6 runs (97 to 102 atoms): 903 to 2,137 s each on 16 vCPUs (AMD EPYC, Intel Xeon).", "HSE06 levels in VASP, 4 runs (97 to 102 atoms): 205 to 323 s each on 16 vCPUs (AMD EPYC).", "r²SCAN optical spectrum in VASP, 4 runs (97 to 102 atoms): 822 to 2,414 s each on 16 vCPUs (AMD EPYC, Intel Xeon)."]}